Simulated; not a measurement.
{"formula": "Ti2Ru", "space_group": "I4/mmm", "property": "optical response and colour of a metal", "method": {"name": "r²SCAN", "program": "dft", "known_error": "In our tests on 21 metals, its reflectance near 633 nm missed the measured one by 4 percentage points in the median, but by 19 to 28 in copper, TiN and AuAl₂, and in an earlier test by 38 in VN."}, "notes": ["The spectrum is that of independent particles, without local fields or spin–orbit coupling. The free electrons' damping isn't calculated, but taken as 0.1 eV. The transitions between bands are smeared by 0.1 eV, and their lifetimes, which would smooth peaks and dips, are left out.", "A reflectance is a flat surface's at normal incidence, and the colour is that of its mirror reflection in daylight. They and ε are means over polarisations. The film is free-standing and has that mean ε, and the sunlight is AM1.5G. The sphere is far smaller than the wavelength, and a value for a range is a mean over photon energy.", "The lowest plasmon is taken as the first energy at which ε₁ rises through zero with an ε₂ under 2, or under 5 if that zero is sharp. The strongest peak of energy loss can lie far higher. Over 8 eV ε₁ often grazes zero, so the plasmon can be many eV wide, and another zero could have counted. Its energy hasn't been tested against measurement."], "caution": "The crystal's structure or ground state is in some doubt; see the notes after the results.", "values": {"unscreened_plasma_energy_of_free_electrons_eV": 4.55, "least_unscreened_plasma_energy_over_polarisations_eV": 3.14, "polarisation_of_plasmon_and_onset": "across c", "lowest_plasmon_eV": 10.27, "interband_onset_eV": null, "reflectance_percent": {"450 nm": 60, "550 nm": 58, "633 nm": 58, "650 nm": 57}, "permittivity_at_633_nm": {"ε1": 14, "ε2": 35}, "interband_ε2": {"0.5 eV": 77, "0.75 eV": 27, "1 eV": 12, "1.25 eV": 15, "1.5 eV": 24, "2 eV": 36, "3 eV": 23, "5 eV": 11}, "colour_CIELAB": {"L*": 81, "a*": 1, "b*": -1, "C*": 1}, "sunlight_absorbed_by_an_opaque_piece_percent": 42, "daylight_through_a_10_nm_film_percent": 13, "width_of_hyperbolic_range_eV": 0.0, "absorption_of_a_small_sphere_in_water_um2_per_um3": {"400 to 700 nm": 8.7, "700 to 1350 nm": 4.8}, "mean_interband_ε2_from_800_to_2500_nm": 25}, "structure": {"cell": {"a": 3.076, "c": 9.623}, "sites": [["Ti", "4e", 0, 0, 0.344], ["Ru", "2a", 0, 0, 0]], "relaxed_in": "r²SCAN", "starting_structure": "a calculated one, made by putting other elements into a structure from the Materials Project or the Crystallography Open Database and relaxing it with the learned potential PET-OMat"}, "ground_state": {"method": "r²SCAN", "program": "dft", "energy_above_hull_meV_per_atom": 19, "magnetic_order": "none"}, "notes_on_the_results": {"notes": ["The free electrons' plasma energy is 4.55 eV (5.1 across c and 3.1 along c). The plasmon is given for light polarised across c, where the crystal conducts best. That polarisation's ε₁ first rises through zero at 1.02 eV, but with an ε₂ of 15 that is too damped to count as a plasmon. The lowest zero that is sharp, or has little loss, is the plasmon at 10.27 eV.", "Up to 8 eV, the mean ε₂ of the transitions between bands has a local peak of 36 at 2.0 eV. For light polarised across c, the ε₂ of the transitions between bands is already over 1 at 0.3 eV, the lowest energy that is looked at, so no onset is given. A clear window, in which it stays under 1 just above the plasmon, is looked for only where the plasmon lies under 5 eV.", "At 633 nm, depending on the polarisation, it reflects 61% across c and 53% along c, a contrast of 8 points.", "Between 0.5 and 5 eV, a small sphere of it in water absorbs with its most prominent peak at 1.08 eV, where its cross-section for each volume is 7.5 μm² per μm³ and ε is −4.5 + 11i for the polarisation that absorbs most. By 5 eV that cross-section has risen further, to 36. The sphere's plasmon needs ε₁ near −3.5 and a small ε₂.", "From 2.57 eV to 3.19 eV, ε₁ is negative for one polarisation and positive for another, and that is the widest of several such stretches. But to count as hyperbolic it has to be larger in size than ε₂ in both, and no such range is 0.05 eV wide. Within that stretch it comes nearest at 2.78 eV, where ε is −5.4 + 24i across c and 6.1 + 28i along c.", "The remaining notes are on the crystal's structure and ground state.", "Another structure of this formula, one from OQMD in space group Cmcm, lies 18 meV per atom below the crystal."]}, "run_times": {"this_property": ["r²SCAN single point with independent-particle optics (3 atoms, 1,200 k-points, 300-point k-mesh for the optics, 51 bands, k·p interpolation between the k-points): 26 s on 4 vCPUs (AMD EPYC)."]}}